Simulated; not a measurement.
{"formula": "C16H16BClFeO3", "space_group": "P-1", "property": "electric field gradients and quadrupole couplings", "method": {"name": "r²SCAN+rVV10", "program": "dft", "known_error": "In our tests on 74 crystals, 83 quadrupole couplings of various elements lay typically 10% from the measured ones, and within 25% four times in five, though small ones can be far off."}, "notes": ["The gradients are for atoms at rest. Vzz is the tensor's principal value of largest size. A coupling is the size of eQVzz/h, for the isotope's tabulated quadrupole moment Q (Stone, IAEA, INDC(NDS)-0833, 2021). A site's number counts its element's sites in the structure's order.", "Our tests had no ²H. Where water or a CH₃, NH₃ or NH₄ group turns, a measured coupling is an average, and can be far smaller.", "The remaining notes are on the crystal's structure and ground state.", "In a crystal of molecules, the gap in r²SCAN+rVV10 was typically 35 to 45% narrower than by G₀W₀ in our tests."], "caution": "Some of these results are doubtful; see the notes after them.", "structure": {"cell": {"a": 7.696, "b": 7.986, "c": 13.234, "alpha": 81.19, "beta": 80.35, "gamma": 75.09}, "sites": [["Fe", "2i", 0.2314, 0.4749, 0.1764], ["H", "2i", 0.0054, 0.8873, 0.9221], ["H", "2i", 0.0053, 0.7743, 0.5499], ["H", "2i", 0.052, 0.7639, 0.2876], ["H", "2i", 0.1961, 0.9547, 0.9452], ["H", "2i", 0.1701, 0.844, 0.4554], ["H", "2i", 0.2158, 0.7375, 0.9226], ["H", "2i", 0.161, 0.4514, 0.397], ["H", "2i", 0.2304, 0.6474, 0.5376], ["H", "2i", 0.3135, 0.1331, 0.8056], ["H", "2i", 0.3066, 0.0553, 0.4933], ["H", "2i", 0.3145, 0.3845, 0.6396], ["H", "2i", 0.322, 0.8081, 0.1348], ["H", "2i", 0.4177, 0.2922, 0.5239], ["H", "2i", 0.4055, 0.4781, 0.8519], ["H", "2i", 0.4678, 0.754, 0.3664], ["H", "2i", 0.5057, 0.7022, 0.6923], ["B", "2i", 0.1096, 0.288, 0.2365], ["C", "2i", 0.0435, 0.5701, 0.1145], ["C", "2i", 0.1514, 0.8741, 0.9003], ["C", "2i", 0.1527, 0.8387, 0.7149], ["C", "2i", 0.1473, 0.7813, 0.5339], ["C", "2i", 0.1963, 0.926, 0.7872], ["C", "2i", 0.1924, 0.8809, 0.6091], ["C", "2i", 0.1811, 0.6719, 0.2728], ["C", "2i", 0.2379, 0.5058, 0.3297], ["C", "2i", 0.2792, 0.0633, 0.7504], ["C", "2i", 0.2753, 0.0198, 0.5757], ["C", "2i", 0.3174, 0.1137, 0.6449], ["C", "2i", 0.3239, 0.6959, 0.1918], ["C", "2i", 0.3433, 0.3354, 0.0853], ["C", "2i", 0.3998, 0.267, 0.608], ["C", "2i", 0.4151, 0.4261, 0.2839], ["C", "2i", 0.4674, 0.5446, 0.1989], ["O", "2i", 0.0723, 0.6999, 0.7518], ["O", "2i", 0.0858, 0.3658, 0.9234], ["O", "2i", 0.4212, 0.238, 0.0279], ["Cl", "2i", 0.2467, 0.0773, 0.2825]], "relaxed_in": "r²SCAN+rVV10", "starting_structure": "a measured one from the Crystallography Open Database"}, "values": {"sites": {"Fe": {"Vzz_1e21_V_per_m2": 9.29, "asymmetry": 0.62}, "H1": {"Vzz_1e21_V_per_m2": 2.79, "asymmetry": 0.03, "isotope": "2H", "quadrupole_coupling_size_MHz": 0.193, "highest_NQR_line_MHz": 0.146}, "H2": {"Vzz_1e21_V_per_m2": 2.82, "asymmetry": 0.03, "isotope": "2H", "quadrupole_coupling_size_MHz": 0.195, "highest_NQR_line_MHz": 0.147}, "H3": {"Vzz_1e21_V_per_m2": 2.87, "asymmetry": 0.04, "isotope": "2H", "quadrupole_coupling_size_MHz": 0.198, "highest_NQR_line_MHz": 0.151}, "H4": {"Vzz_1e21_V_per_m2": 2.83, "asymmetry": 0.04, "isotope": "2H", "quadrupole_coupling_size_MHz": 0.195, "highest_NQR_line_MHz": 0.148}, "H5": {"Vzz_1e21_V_per_m2": 2.8, "asymmetry": 0.04, "isotope": "2H", "quadrupole_coupling_size_MHz": 0.193, "highest_NQR_line_MHz": 0.147}, "H6": {"Vzz_1e21_V_per_m2": 2.8, "asymmetry": 0.03, "isotope": "2H", "quadrupole_coupling_size_MHz": 0.194, "highest_NQR_line_MHz": 0.147}, "H7": {"Vzz_1e21_V_per_m2": 2.97, "asymmetry": 0.04, "isotope": "2H", "quadrupole_coupling_size_MHz": 0.205, "highest_NQR_line_MHz": 0.156}, "H8": {"Vzz_1e21_V_per_m2": 2.79, "asymmetry": 0.03, "isotope": "2H", "quadrupole_coupling_size_MHz": 0.193, "highest_NQR_line_MHz": 0.146}, "H9": {"Vzz_1e21_V_per_m2": 2.84, "asymmetry": 0.08, "isotope": "2H", "quadrupole_coupling_size_MHz": 0.197, "highest_NQR_line_MHz": 0.151}, "H10": {"Vzz_1e21_V_per_m2": 2.83, "asymmetry": 0.08, "isotope": "2H", "quadrupole_coupling_size_MHz": 0.195, "highest_NQR_line_MHz": 0.151}, "H11": {"Vzz_1e21_V_per_m2": 2.77, "asymmetry": 0.03, "isotope": "2H", "quadrupole_coupling_size_MHz": 0.191, "highest_NQR_line_MHz": 0.145}, "H12": {"Vzz_1e21_V_per_m2": 2.97, "asymmetry": 0.05, "isotope": "2H", "quadrupole_coupling_size_MHz": 0.205, "highest_NQR_line_MHz": 0.156}, "H13": {"Vzz_1e21_V_per_m2": 2.81, "asymmetry": 0.03, "isotope": "2H", "quadrupole_coupling_size_MHz": 0.194, "highest_NQR_line_MHz": 0.147}, "H14": {"Vzz_1e21_V_per_m2": 2.93, "asymmetry": 0.03, "isotope": "2H", "quadrupole_coupling_size_MHz": 0.202, "highest_NQR_line_MHz": 0.154}, "H15": {"Vzz_1e21_V_per_m2": 2.79, "asymmetry": 0.02, "isotope": "2H", "quadrupole_coupling_size_MHz": 0.193, "highest_NQR_line_MHz": 0.146}, "H16": {"Vzz_1e21_V_per_m2": 2.91, "asymmetry": 0.06, "isotope": "2H", "quadrupole_coupling_size_MHz": 0.201, "highest_NQR_line_MHz": 0.153}, "B": {"Vzz_1e21_V_per_m2": 2.58, "asymmetry": 0.95, "isotope": "11B", "quadrupole_coupling_size_MHz": 2.53, "highest_NQR_line_MHz": 1.44}, "C1": {"Vzz_1e21_V_per_m2": -6.32, "asymmetry": 0.19}, "C2": {"Vzz_1e21_V_per_m2": 0.71, "asymmetry": 0.56}, "C3": {"Vzz_1e21_V_per_m2": -3.4, "asymmetry": 0.97}, "C4": {"Vzz_1e21_V_per_m2": 0.75, "asymmetry": 0.65}, "C5": {"Vzz_1e21_V_per_m2": 2.48, "asymmetry": 0.37}, "C6": {"Vzz_1e21_V_per_m2": 2.4, "asymmetry": 0.36}, "C7": {"Vzz_1e21_V_per_m2": 2.82, "asymmetry": 0.31}, "C8": {"Vzz_1e21_V_per_m2": 2.64, "asymmetry": 0.1}, "C9": {"Vzz_1e21_V_per_m2": 2.32, "asymmetry": 0.22}, "C10": {"Vzz_1e21_V_per_m2": 2.32, "asymmetry": 0.24}, "C11": {"Vzz_1e21_V_per_m2": 2.75, "asymmetry": 0.36}, "C12": {"Vzz_1e21_V_per_m2": 2.57, "asymmetry": 0.3}, "C13": {"Vzz_1e21_V_per_m2": -6.28, "asymmetry": 0.17}, "C14": {"Vzz_1e21_V_per_m2": 0.62, "asymmetry": 0.28}, "C15": {"Vzz_1e21_V_per_m2": 2.43, "asymmetry": 0.4}, "C16": {"Vzz_1e21_V_per_m2": 3.03, "asymmetry": 0.22}, "O1": {"Vzz_1e21_V_per_m2": 14.0, "asymmetry": 0.2, "isotope": "17O", "quadrupole_coupling_size_MHz": 8.66, "highest_NQR_line_MHz": 2.58}, "O2": {"Vzz_1e21_V_per_m2": 1.41, "asymmetry": 0.98, "isotope": "17O", "quadrupole_coupling_size_MHz": 0.871, "highest_NQR_line_MHz": 0.231}, "O3": {"Vzz_1e21_V_per_m2": 1.4, "asymmetry": 0.85, "isotope": "17O", "quadrupole_coupling_size_MHz": 0.869, "highest_NQR_line_MHz": 0.235}, "Cl": {"Vzz_1e21_V_per_m2": 18.3, "asymmetry": 0.53, "Vzz_axis": "towards a neighbouring B", "isotope": "35Cl", "quadrupole_coupling_size_MHz": 36.1, "highest_NQR_line_MHz": 18.9}}}, "ground_state": {"method": "r²SCAN+rVV10", "program": "dft", "energy_above_hull_meV_per_atom": 223, "magnetic_order": "none"}, "notes_on_the_results": {"notes": ["By Löwdin's projections, Cl's p orbital along the axis of Vzz holds 1.52 electrons, and the two across it 1.89 each on average. These counts move charge from anions to cations, so they compare only between sites with like neighbours, and to about 0.03 electron. In our tests such counts followed large changes of a gradient, but not always those of about 10%.", "Where the asymmetry is near 1, Vzz's sign and axis say little.", "The remaining notes are on the crystal's structure and ground state.", "Its volume ends 7% smaller than in the measured structure from which it began. The calculation leaves out thermal and zero-point expansion."]}, "run_times": {"this_property": ["r²SCAN+rVV10 single point with electric field gradients (76 atoms, 60 k-points): 32 s on 16 vCPUs (AMD EPYC).", "r²SCAN+rVV10 single point (76 atoms, 60 k-points): 54 s on 16 vCPUs (AMD EPYC).", "Together these used 23 vCPU-minutes."]}}